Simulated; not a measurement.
{"formula": "MnTeO4", "space_group": "Cmmm", "property": "magnetic ordering temperature, exchange couplings and magnons", "method": {"name": "r²SCAN linear response, with a classical Monte Carlo", "program": "The DFT code and UppASD 6.0.2"}, "notes": ["The spins are turned slightly, with all the electrons free to relax, and the energy is mapped on E = −Σ J e·e over pairs of unit vectors, so a positive J favours parallel spins.", "The response leaves out the U with which the crystal was relaxed.", "The Curie–Weiss temperature is much rougher than an ordering temperature, and can have the wrong sign where couplings compete.", "A coupling's neighbours are the number of such pairs that an atom of its first site has, on average.", "The values leave out spin–orbit coupling.", "The remaining notes are on the crystal's structure and ground state.", "r²SCAN+U can choose the wrong magnetic order, or give one to a crystal that really has none."], "caution": "Some of these results are doubtful; see the notes after them.", "values": {"neel_temperature_K": 163, "mean_field_temperature_K": 222, "curie_weiss_temperature_K": -45, "model_keeps_the_order": true, "magnon_bandwidth_meV": 36, "fastest_magnon_speed_km_per_s": 9.4, "slowest_magnon_speed_km_per_s": 5.7, "mean_spins_with_what_they_induce_μB": {"Mn": 4.74}, "chief_couplings": [{"pair": "Mn–Mn", "distance_Å": 3.13, "neighbours": 2, "spins": "parallel", "J_meV": 12.2}, {"pair": "Mn–Mn", "distance_Å": 4.79, "neighbours": 4, "spins": "opposed", "J_meV": -2.4}, {"pair": "Mn–Mn", "distance_Å": 5.72, "neighbours": 8, "spins": "opposed", "J_meV": -3.0}, {"pair": "Mn–Mn", "distance_Å": 6.25, "neighbours": 2, "spins": "parallel", "J_meV": 1.8}, {"pair": "Mn–Mn", "distance_Å": 6.51, "neighbours": 2, "spins": "parallel", "J_meV": 0.6}, {"pair": "Mn–Mn", "distance_Å": 7.04, "neighbours": 2, "spins": "parallel", "J_meV": -2.9}]}, "structure": {"cell": {"a": 6.514, "b": 7.036, "c": 3.126}, "sites": [["Mn", "2a", 0, 0, 0], ["Te", "2c", 0.5, 0, 0.5], ["O", "4h", 0.2102, 0, 0.5], ["O", "4i", 0, 0.3183, 0]], "relaxed_in": "r²SCAN+U (U = 1.7 eV on Mn)", "starting_structure": "a calculated one from the Alexandria database"}, "ground_state": {"method": "r²SCAN+U", "program": "dft", "energy_above_hull_meV_per_atom": 62, "magnetic_order": "antiferromagnetic"}, "notes_on_the_results": {"notes": ["An oxide or a halide without a gap is often a false metal, whose couplings can be far from the real crystal's.", "In this calculation it is a metal.", "All of one atom's couplings add up to: Mn +57.3 meV. In such a sum each counts as positive where it favours this order. The model fades them out between 12 and 24 Å, and each sum is of the faded ones, though the chief couplings are given whole. In the model, parallel spins lie 34 meV per spin above this order, with the structure held.", "In the model this order is stable against every small turn, so no spiral, canting or other order lies lower.", "The magnons are from linear spin-wave theory without anisotropy. The higher magnons would be broadened by the electrons' spin flips.", "The response is on a k-mesh of 768 points, with a smearing of 0.1 eV.", "A metal's distant couplings converge slowly. In our test on 142 metals of up to 16 atoms, by the force theorem, a k-mesh 1.5 times as fine, with the couplings faded out by 36 Å, changed the mean-field temperature by a median 1%. It changed those stiffnesses and magnon speeds that we would give as values by a median 3%, and one in ten by over 14%, and it reversed the order's stability against small turns in 9 of the metals.", "The remaining notes are on the crystal's structure and ground state.", "Another structure of this formula, one built by analogy with a form of CoTeO₄, in space group P2_1/c, lies 35 meV per atom below the crystal.", "The crystal comes out as a metal with its U, which suits insulators: a U favours moments, and an order of charges or orbitals that would open a gap can be missed."]}, "run_times": {"this_property": ["r²SCAN single point (12 atoms, 108 k-points, spin-polarised, light settings): 26 s on 4 vCPUs (Intel Xeon).", "r²SCAN single point with exchange couplings (12 atoms, 768 k-points, spin-polarised): 12 min on 8 vCPUs (Intel Xeon).", "UppASD, classical Heisenberg Monte Carlo temperature scan with the model's ground state and spin waves (2 spins and 806 couplings per cell, supercells of some thousands of spins): 4.4 min on 2 vCPUs (AMD EPYC).", "Together these used 1.8 vCPU-hours."]}}